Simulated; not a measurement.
{"formula": "Lu2CI2", "space_group": "P-3m1", "property": "effective masses", "method": {"name": "r²SCAN+rVV10 without spin–orbit coupling or phonons, as the bare bands' conductivity masses, averaged over each edge's carriers at 300 K", "program": "The DFT code and BoltzTraP2 26.3.1", "known_error": "In our tests against HSE06 with spin–orbit coupling, r²SCAN's mean masses were 8% off for the electrons of 12 semiconductors and 13% off for the holes of nine, which were mostly too light."}, "notes": ["A carrier's mass is the harmonic mean over directions.", "The distance to the next band is the least at one k-point, among the states within 0.1 eV of the edge.", "Spin–orbit coupling on its heavy atoms can change the masses markedly.", "Spin–orbit coupling splits a degenerate valence top, and can make the holes' density-of-states mass lighter.", "The remaining notes are on the crystal's structure and ground state.", "With spin–orbit coupling a gap in r²SCAN+rVV10 is usually too narrow, so it needn't be nearer the real one than the gap without."], "caution": "The crystal's structure or ground state is in some doubt; see the notes after the results.", "structure": {"cell": {"a": 3.76, "c": 10.296}, "sites": [["Lu", "2d", "1/3", "2/3", 0.1216], ["C", "1a", 0, 0, 0], ["I", "2d", "1/3", "2/3", 0.673]], "relaxed_in": "r²SCAN+rVV10", "starting_structure": "a calculated one from the Open Quantum Materials Database"}, "values": {"electron_mass_mₑ": 0.46, "electron_masses_by_direction_mₑ": {"in the ab plane": 0.32, "along c": 3.3}, "electron_density_of_states_mass_mₑ": 1.7, "effective_density_of_conduction_states_at_300_K_per_cm3": 5.5e+19, "conduction_bottom_at": "M", "distance_to_the_next_conduction_band_eV": 3.18, "hole_mass_mₑ": 0.63, "hole_masses_by_direction_mₑ": {"in the ab plane": 0.45, "along c": 3.2}, "hole_density_of_states_mass_mₑ": 1.3, "effective_density_of_valence_states_at_300_K_per_cm3": 3.5e+19, "valence_top_at": "Γ", "distance_to_the_next_valence_band_eV": 0.0}, "ground_state": {"method": "r²SCAN+rVV10", "program": "dft", "energy_above_hull_meV_per_atom": 0, "magnetic_order": "none"}, "notes_on_the_results": {"notes": ["Two bands meet at the valence top, to within 5 meV.", "The remaining notes are on the crystal's structure and ground state.", "At its size, the gap in r²SCAN+rVV10 is typically 20 to 40% too narrow, by our tests, and can be under half the real one."]}, "run_times": {"this_property": ["r²SCAN+rVV10 single point with band energies, 3 runs (5 atoms, 192 k-points): from 7 s (bands at 58 k-points) to 18 s (bands at 190 k-points) on 4 vCPUs, summing to 40 s.", "r²SCAN+rVV10 single point with band energies, 3 runs (5 atoms, 192 k-points): from 6 s (bands at 247 k-points) to 8 s (bands at 320 k-points) on 16 vCPUs, summing to 20 s.", "BoltzTraP2, band interpolation and Boltzmann transport (5 atoms, 3 bands, 600 irreducible k-points): 34 s on 4 vCPUs (Intel Xeon).", "Together these used 10 vCPU-minutes."]}}